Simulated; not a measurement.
{"fragment": "C2H5", "formula": "C2H5", "covered_by": "O*, 12 in the cell, or 10.7 a nm²", "face": "Mo(110)", "about": "Part of a network of reactions for the thermal atomic layer deposition of Mo on itself. The slab was cut from the crystal at rev-vdW-DF2's lattice (a = 3.149 Å), and is 6.7 Å thick, with its lowest 50% of atoms held. In rev-vdW-DF2's tests of this slab with Cl, CO and an adatom, a finer k-mesh than the energies' moved an energy of adsorption by up to 0.03 eV (1.5%), a wider cell (where the site was the same) by 0.02 eV (0.8%), and more held layers by 0.02 eV (0.9%), where the percentages are of those energies' mean size. ", "method": "Plane-wave PAW DFT in our DFT code. rev-vdW-DF2 made the structures and vibrations, from starts that learned potentials proposed, and r²SCAN+rVV10, optB88-vdW and RPBE are single points on those structures. optB88-vdW is close kin to rev-vdW-DF2, so their agreement shows little. RPBE has no dispersion, so it binds large fragments too weakly, to the slab and to each other. A star marks what is adsorbed. Energies are electronic, with no zero-point energy unless they say so. PET-MAD ran with D3 dispersion. The slab is Mo64, with its lowest 32 atoms held, in a cell of 1.12 nm² by 25 Å, with a dipole correction. Its k-mesh is 2×2 shifted for structures and 3×3 for energies, which are extrapolated from a Gaussian smearing of 0.2 eV. Each energy had a search for lower electronic states. rev-vdW-DF2's also tested for a magnet, and the other methods have spin only where it found one. In a bond or a structure the slab's atoms are marked (s) and the layer's (l), and z is from the slab's highest atom under the layer alone. Atoms count as bonded within 1.22 times the sum of their covalent radii plus 0.1 Å, and hollows of different stacking aren't told apart. Wavenumbers are with the slab held still, so by the reduced mass the stretch of a bond to one of its atoms is too low, by up to about half where that atom is much the lighter. The layer is held still too, so the stretch of a heavy atom's bond to one of its light atoms can be several times too low. The layer's copies are spectators, and whatever the equation names is added to them. Every structure has that same count, which stay whole on the slab but are arranged anew, and its energy is taken against the layer alone, as its own search arranged it, which needn't be the lowest way. What is added can squeeze the spectators into the rest of a small cell, which can cost more than on a wide face at this coverage. Only a metal atom that is added, bare or in a complex, may bond to spectators, and not if one of its ligands is their like. Any other bond to one counts as another species, and so as another step. Whether such a layer would form, or last at a process's temperature, isn't tested here.", "the_layer_alone_in_rev-vdW-DF2": {"copies_by_their_bonds": {"O to 3 Mo": 11, "O to 4 Mo": 1}}, "known_errors": ["Against 9 binding energies of H, O and small molecules on Ru, Rh and Ir, derived from measurements, the mean absolute error was 0.33 eV (29% of the mean size) in rev-vdW-DF2, 0.49 (43%) in r²SCAN+rVV10, 0.33 (29%) in optB88-vdW and 0.29 (25%) in RPBE. In rev-vdW-DF2, all of them were too strong. RPBE's error is mostly that of NH₃ and two alkanes, which it binds too weakly or not at all. In rev-vdW-DF2, 7 differences between them of over 0.2 eV (0.61 on average) were 25% off, and 100% had the right sign. So rev-vdW-DF2 missed our pass mark (0.2 eV and 25%, with differences under 50% off and 85% right in sign). Trends between faces are barely tested. No measured case had a halogen, a precursor or a large ligand, or was on Mo or a compound.", "That check is of clean faces. Among spectators only two values were checked, water's binding among O on Ru and CO's barrier to burning among O on Rh (with 0.44 of a layer, against the measured 0.5), and the mean absolute error was 0.18 eV (20% of the mean size) in rev-vdW-DF2, 0.33 (37%) in r²SCAN+rVV10, 0.18 (21%) in optB88-vdW and 0.27 (30%) in RPBE. These are too few for a pass.", "A lower arrangement may exist. A fragment that is no step's reactant has seldom had such a start.", "Of 161 random states and tops on covered faces, a search twice as long from another seed found one lower by over 0.1 eV for 29 (18%), by 1.12 eV at most, and only a higher one for 25. It found one for 1 of the 2 that had none.", "In 14 random cases with no spin in the narrower cells, VASP's r²SCAN+rVV10 gave the saddles' heights over their two ends within 0.008 eV of this program's on average (1.0% of their mean size), and 0.04 eV at worst."], "search": "The learned potential PET-MAD relaxed 72 starts, and then 32 changes to the lowest. Some were set aside, as it bonded to a spectator (16 starts); it broke up (2 starts). Another learned potential relaxed the lowest again. DFT relaxed 5 of the proposed structures.", "reaction": "2 CH4(g) → C2H5* + 1.5 H2(g)", "its_energy_eV": {"covered": {"rev-vdW-DF2": 0.77, "r²SCAN+rVV10": 0.75, "optB88-vdW": 0.8, "RPBE": 1.74, "range": "0.99 eV, 98% of their mean size (0.05 eV without RPBE)", "signs": "agree"}, "clean": {"rev-vdW-DF2": 0.4, "r²SCAN+rVV10": 0.38, "optB88-vdW": 0.49, "RPBE": 1.32}}, "rise_from_the_clean_face_eV": {"rev-vdW-DF2": 0.36, "r²SCAN+rVV10": 0.38, "optB88-vdW": 0.31, "RPBE": 0.42, "range": "0.11 eV, 30% of their mean size (0.07 eV without RPBE)", "signs": "agree"}, "in_rev-vdW-DF2": {"bonded": "C to 3 Mo", "bonded_on_the_clean_face": "C to 3 Mo; H to 1 Mo (×3); C to 1 Mo", "bonds_to_the_slab_Å": {"C1–Mo(s)": [2.28, 2.58, 2.6]}, "own_bonds_Å": {"C1–H2": 1.11, "C1–H3": 1.11, "C1–C4": 1.54, "C4–H5": 1.1, "C4–H6": 1.1, "C4–H7": 1.1}, "bader_charge_e": -0.3, "bader_charges_e": {"C1": -0.45, "H2": 0.03, "H3": 0.04, "C4": 0.0, "H5": 0.02, "H6": 0.04, "H7": 0.02}, "work_function_eV": {"the_layer_alone": 5.94, "with_it": 5.55}, "wavenumbers_cm-1": "55 153 169 190 227 354 570 910 914 953 1214 1222 1342 1346 1409 1427 2833 2852 2922 2975 2997", "to_the_nearest_spectators_Å": ["H2–O(l) 2.28", "H3–O(l) 2.28", "H3–O(l) 2.55"], "structure_Å": "C1 0.00 0.00 1.75; H2 1.03 0.32 2.04; H3 0.00 -1.07 2.06; C4 -0.97 0.74 2.69; H5 -2.02 0.43 2.54; H6 -0.72 0.50 3.74; H7 -0.91 1.83 2.58; Mo(s) -0.19 -1.84 -0.07; Mo(s) -1.01 0.69 -0.17; Mo(s) 1.64 0.75 -0.09; O(l) 3.02 -0.17 1.05; O(l) 1.13 -2.80 1.10; O(l) -1.58 -2.81 1.08"}, "run_times": ["a search for a fragment's layers with the learned potential PET-MAD (89 atoms): 1,288 s on 16 vCPUs (AMD EPYC).", "anneals by molecular dynamics, and relaxations with a learned potential, and not DFT (76 atoms): 125 s on one shared H100.", "relaxations with a learned potential, and not DFT, 2 runs (76 to 83 atoms): 1 to 2 s each on one shared H100.", "rev-vdW-DF2 relaxation of a slab in our DFT code, 10 runs (76 to 83 atoms): 40 to 311 s each on 16 vCPUs (AMD EPYC, Intel Xeon).", "rev-vdW-DF2 single point on a slab in our DFT code, with a search for lower electronic states, 5 runs (76 to 83 atoms): 20 to 889 s each on 16 vCPUs (AMD EPYC, Intel Xeon).", "a search for a fragment's poses with the learned potential PET-MAD (71 atoms): 98 s on 16 vCPUs (AMD EPYC).", "a search for a fragment's poses among spectators with the learned potential PET-MAD (83 atoms): 252 s on 16 vCPUs (AMD EPYC).", "r²SCAN+rVV10 single point on a slab in our DFT code, with a search for lower electronic states, 2 runs (76 to 83 atoms): 150 to 351 s each on 16 vCPUs (AMD EPYC, Intel Xeon).", "optB88-vdW single point on a slab in our DFT code, with a search for lower electronic states, 2 runs (76 to 83 atoms): 68 to 88 s each on 16 vCPUs (AMD EPYC).", "RPBE single point on a slab in our DFT code, with a search for lower electronic states, 2 runs (76 to 83 atoms): 35 to 66 s each on 16 vCPUs (AMD EPYC, Intel Xeon).", "rev-vdW-DF2 force constants of an adsorbate by finite differences in our DFT code, 2 runs (83 atoms): 365 to 901 s each on 16 vCPUs (AMD EPYC, Intel Xeon)."]}